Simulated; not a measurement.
{"material": "Immm Ti₃B₄(001) on Fm-3m HoAs(100)", "family": "joints between two conductors", "design": {"substrate": "HoAs", "film": "Ti3B4", "fit": 1}, "method": "One abrupt interface between two stoichiometric slabs in vacuum, at 0 K, with the film strained to the substrate. Indices are on the axes of each space group's standard setting. Each crystal was relaxed beforehand in r²SCAN+rVV10 in VASP. The learned potential PET-MAD ranked its faces and endings, and with D3 chose the arrangement, and but for magnetic metals and some other magnets set the film's thinning and inner displacements and each slab's far face, which DFT holds as they are. r²SCAN+rVV10 in our DFT code (PAW, 480 eV, dipole correction) relaxed up to 6 Å on each side of the interface, and the same atoms of each slab alone, for up to three pairs of endings. The values are those of the pair with the highest work of separation less the cost of its two cuts, which is the potential's less what the bare slabs gain in DFT.", "check_against_measurements": {"summary": "The works were compared with published values for 30 pairs. The 6 pairs of solid elements, whose values rest on estimated surface energies, were 0.27 J/m² off (root mean square), but the 24 of a metal on a carbide, nitride or boride, mostly measured as liquid drops and then raised by 28% (the median by which the solid metals' calculated surface energies exceed their liquids' measured surface tensions), were 1.3 J/m² too high on average, and their differences hardly beat predicting none (1.15 against 1.26 J/m²). The work functions of 41 faces, nearly all of elements, were 0.31 eV off, and 0.11 eV too low on average. Works between other compounds, and the distance, are unchecked. About a fifth of the library was added after this comparison: most of its magnets, ordered alloys and semimetals, every crystal of over 24 atoms, and those with Pr, Nd or a noble gas.", "properties": {"work of separation": {"bar": "missed, with an error in a change of 1.18 J/m², against a bar of 0.45 and 1.44 for predicting no change", "least_change_taken_as_resolved": "1.45 J/m²"}, "contact potential": {"bar": "missed, with an error in a change of 0.41 eV, against a bar of 0.30 and 0.82 for predicting no change", "least_change_taken_as_resolved": "0.45 eV"}}}, "known_limit": "Where our DFT code holds a lanthanide's 4f shell in the core, it uses pslibrary's PAW files with an added f projector. That projector was set by agreement with VASP, so a repeat in VASP isn't wholly independent.", "warnings": ["The 4f electrons of Ho are held in the core, as for a trivalent atom, by pslibrary's PAW files with an added f projector that was set by agreement with VASP.", "Nothing tests how far the two crystals would react in time, or whether this interface could be grown. Other faces, endings or oxygen contents can give very different values."], "caution": "Some of these results are doubtful; see the notes after them.", "substrate": {"formula": "HoAs", "space_group": "Fm-3m", "lattice_lengths_A": [5.763, 5.763, 5.763], "face": "(100)", "cells_in_the_ending": 1, "outer_planes_before_relaxing": "HoAs, HoAs at 2.9 Å", "on_the_relaxed_bare_face": "each element's outermost atom lies at a depth of 0.0 Å for As and 0.2 Å for Ho", "bare_work_function_eV": 4.03}, "film": {"formula": "Ti3B4", "space_group": "Immm", "lattice_lengths_A": [3.033, 3.254, 13.715], "face": "(001)", "cells_in_the_ending": 1, "outer_planes_before_relaxing": "Ti, B at 0.7 Å, B at 1.7 Å, Ti at 2.5 Å", "on_the_relaxed_bare_face": "each element's outermost atom lies at a depth of 0.0 Å for Ti and 0.7 Å for B", "note": "The lattice lengths are the unstrained crystal's, and the bare levels the strained film's.", "bare_work_function_eV": 3.71}, "fit": "10 cells of Ti₃B₄(001) on 6 of HoAs(100), with [1-10] along [01-3], in 99.7 Å² and 188 atoms; the film is strained by +3.7% and −2.7% in the plane and −0.5% along its normal", "values": {"work_of_separation_J_per_m2": 1.74, "shortest_distance_across_A": 2.63, "contact_potential_eV": -0.32}, "standard_errors": {}, "definitions": {"work_of_separation_J_per_m2": "The energy to part the interface into two relaxed slabs, with the film still strained.", "shortest_distance_across_A": "The shortest distance between an atom of the substrate and one of the film.", "contact_potential_eV": "The film's work function less the substrate's, on the bare faces that join."}, "search": ["the learned potential PET-MAD, with D3's dispersion, relaxed 32 placings, and has a work of separation of 2.13 J/m² for this one", "HoAs ends, before relaxing and in one cell of its face, in HoAs, HoAs at 2.9 Å", "Ti₃B₄ ends, before relaxing and in one cell of its face, in Ti, B at 0.7 Å, B at 1.7 Å, Ti at 2.5 Å", "the potential has no spin, and was given Y in place of Ho"], "other_endings": [], "bonding": "shortest distance across 2.63 Å (Ti–As, the film's atom first); contacts within 1.17 times their covalent radii and 0.7 Å of both atoms' shortest: Ti–As 10.0 per nm² at 2.63–2.90 Å, Ti–Ho 6.0 per nm² at 3.05–3.31 Å", "structure": {"cell_A": [[4.075, 8.151, 0.0], [-8.151, 8.151, 0.0], [0.0, 0.0, 38.4]], "symbols": "Ho As Ho As Ho As Ho As Ho As Ho As Ho As Ho As Ho As Ho As Ho As Ho As Ho As Ho As Ho As Ho As Ho As Ho As Ho As Ho As Ho As Ho As Ho As Ho As Ti B B Ti B B Ti Ti B B Ti B B Ti Ti B B Ti B B Ti Ti B B Ti B B Ti Ti B B Ti B B Ti Ti B B Ti B B Ti Ti B B Ti B B Ti Ti B B Ti B B Ti Ti B B Ti B B Ti Ti B B Ti B B Ti Ti B B Ti B B Ti Ti B B Ti B B Ti Ti B B Ti B B Ti Ti B B Ti B B Ti Ti B B Ti B B Ti Ti B B Ti B B Ti Ti B B Ti B B Ti Ti B B Ti B B Ti Ti B B Ti B B Ti Ti B B Ti B B Ti", "substrate_atoms": 48, "positions_from_the_learned_potential_A": [[-2.04, 6.12, 7.79], [-4.08, 4.08, 7.64], [-4.08, 4.08, 10.59], [-2.04, 6.12, 10.62], [-2.01, 6.13, 13.53], [-4.05, 4.1, 13.49], [-4.03, 4.18, 16.27], [-1.93, 6.14, 16.54], [-2.04, 10.19, 7.79], [-4.08, 8.16, 7.64], [-4.08, 8.15, 10.59], [-2.04, 10.19, 10.62], [-2.05, 10.23, 13.51], [-4.06, 8.15, 13.51], [-3.97, 8.21, 16.34], [-2.01, 10.33, 16.42], [-6.12, 6.12, 7.79], [-4.08, 12.23, 7.64], [-4.08, 12.23, 10.59], [-6.12, 6.12, 10.62], [-6.11, 6.12, 13.53], [-4.09, 12.24, 13.51], [-4.18, 12.17, 16.34], [-6.11, 6.12, 16.59], [-6.12, 10.19, 7.79], [-0.0, 0.01, 7.64], [-0.0, 0.0, 10.59], [-6.12, 10.19, 10.62], [-6.1, 10.16, 13.51], [4.05, 8.14, 13.49], [-4.12, 16.2, 16.26], [-6.13, 10.05, 16.42], [2.04, 6.12, 7.79], [-0.0, 4.08, 7.64], [-0.0, 4.08, 10.59], [2.04, 6.12, 10.62], [2.02, 6.1, 13.53], [-0.01, 4.05, 13.47], [0.05, 3.97, 16.24], [1.94, 6.1, 16.54], [-2.04, 2.04, 7.79], [-0.0, 8.16, 7.64], [-0.0, 8.15, 10.59], [-2.04, 2.04, 10.62], [-2.04, 2.04, 13.44], [0.01, 8.18, 13.47], [-0.05, 8.26, 16.24], [-2.03, 2.04, 17.23], [-2.85, 5.3, 30.76], [-4.68, 6.52, 30.11], [-1.22, 11.0, 29.19], [-4.28, 4.89, 28.32], [-1.22, 11.0, 27.42], [0.21, 11.41, 26.51], [-1.63, 12.63, 25.82], [-4.68, 6.52, 24.02], [-2.86, 5.3, 23.34], [-4.29, 4.89, 22.42], [-2.45, 3.66, 21.55], [-4.29, 4.87, 20.67], [-1.62, 12.6, 19.77], [0.21, 11.29, 19.1], [-3.67, 8.56, 30.76], [-5.5, 9.78, 30.11], [-6.11, 6.11, 29.19], [-5.09, 8.15, 28.32], [-6.11, 6.11, 27.42], [-4.68, 6.52, 26.51], [-6.52, 7.74, 25.82], [-5.5, 9.78, 24.02], [-3.67, 8.56, 23.31], [-5.09, 8.15, 22.39], [-3.27, 6.92, 21.5], [-5.08, 8.15, 20.6], [-6.53, 7.78, 19.77], [-4.72, 6.45, 18.99], [-4.48, 11.82, 30.76], [1.84, 4.89, 30.11], [-6.92, 9.37, 29.19], [-5.91, 11.41, 28.32], [-6.93, 9.37, 27.42], [-5.5, 9.78, 26.51], [0.82, 2.85, 25.82], [1.84, 4.89, 24.02], [-4.48, 11.82, 23.31], [-5.9, 11.42, 22.39], [-4.07, 10.19, 21.47], [-5.9, 11.45, 20.6], [0.79, 2.92, 19.78], [-5.55, 9.83, 18.98], [-0.81, 9.38, 30.76], [-2.65, 10.6, 30.11], [-3.26, 6.93, 29.19], [-2.24, 8.96, 28.32], [-3.26, 6.93, 27.42], [-1.83, 7.34, 26.51], [-3.66, 8.56, 25.82], [-2.65, 10.6, 24.02], [-0.82, 9.36, 23.33], [-2.25, 8.96, 22.39], [-0.41, 7.73, 21.53], [-2.24, 8.92, 20.6], [-3.67, 8.53, 19.65], [-1.81, 7.25, 19.01], [-1.63, 12.64, 30.76], [-3.46, 13.86, 30.11], [-4.07, 10.19, 29.19], [-3.05, 12.22, 28.32], [-4.07, 10.19, 27.42], [-2.65, 10.6, 26.51], [-4.48, 11.82, 25.82], [-3.46, 13.86, 24.02], [-1.64, 12.63, 23.32], [-3.06, 12.22, 22.39], [-1.23, 10.98, 21.52], [-3.06, 12.22, 20.6], [-4.47, 11.85, 19.65], [-2.59, 10.55, 18.98], [-6.52, 7.75, 30.76], [-0.2, 0.82, 30.11], [-4.89, 13.45, 29.19], [-3.87, 15.49, 28.32], [-4.89, 13.45, 27.42], [-3.46, 13.86, 26.51], [2.86, 6.93, 25.82], [-0.2, 0.81, 24.02], [-6.51, 7.75, 23.32], [-3.86, 15.49, 22.42], [-6.11, 6.11, 21.51], [-3.85, 15.51, 20.67], [2.89, 6.96, 19.82], [-3.42, 13.93, 18.99], [0.82, 2.86, 30.76], [-1.02, 4.08, 30.11], [2.45, 8.56, 29.19], [-0.61, 2.44, 28.32], [2.45, 8.56, 27.42], [-0.2, 0.81, 26.51], [-2.03, 2.04, 25.82], [-1.02, 4.07, 24.02], [0.83, 2.86, 23.33], [-0.6, 2.45, 22.44], [-6.91, 9.39, 21.52], [-0.6, 2.49, 20.7], [-2.04, 2.04, 19.92], [-0.2, 0.94, 19.1], [0.0, 6.12, 30.76], [-1.83, 7.34, 30.11], [-2.44, 3.67, 29.19], [-1.42, 5.7, 28.32], [-2.44, 3.67, 27.42], [-1.02, 4.08, 26.51], [-2.85, 5.3, 25.82], [-1.83, 7.34, 24.02], [0.0, 6.11, 23.34], [-1.43, 5.71, 22.43], [0.41, 4.5, 21.53], [-1.43, 5.7, 20.66], [-2.88, 5.27, 19.82], [-1.12, 4.08, 19.05], [2.86, 6.93, 30.76], [1.02, 8.15, 30.11], [0.41, 4.48, 29.19], [1.43, 6.52, 28.32], [0.41, 4.48, 27.42], [1.84, 4.89, 26.51], [0.0, 6.11, 25.82], [1.02, 8.15, 24.02], [2.86, 6.93, 23.34], [1.44, 6.52, 22.43], [-4.87, 13.46, 21.5], [1.44, 6.52, 20.66], [0.0, 6.11, 19.81], [1.82, 4.98, 19.01], [-2.04, 2.04, 30.76], [0.21, 11.41, 30.11], [-0.4, 7.74, 29.19], [0.61, 9.78, 28.32], [-0.4, 7.74, 27.42], [1.02, 8.15, 26.51], [-0.81, 9.37, 25.82], [0.21, 11.41, 24.02], [-2.03, 2.04, 23.35], [0.61, 9.77, 22.44], [2.46, 8.56, 21.55], [0.61, 9.74, 20.7], [-0.79, 9.31, 19.78], [1.13, 8.15, 19.05]], "relaxed_positions_A": [[-2.04, 6.12, 7.79], [-4.08, 4.08, 7.64], [-4.08, 4.08, 10.59], [-2.04, 6.12, 10.62], [-2.03, 6.13, 13.49], [-4.06, 4.08, 13.48], [-4.06, 4.21, 16.22], [-1.95, 6.15, 16.47], [-2.04, 10.19, 7.79], [-4.08, 8.16, 7.64], [-4.08, 8.15, 10.59], [-2.04, 10.19, 10.62], [-2.06, 10.22, 13.47], [-4.06, 8.14, 13.48], [-3.98, 8.22, 16.28], [-2.01, 10.31, 16.39], [-6.12, 6.12, 7.79], [-4.08, 12.23, 7.64], [-4.08, 12.23, 10.59], [-6.12, 6.12, 10.62], [-6.11, 6.12, 13.49], [-4.09, 12.24, 13.48], [-4.17, 12.16, 16.28], [-6.11, 6.12, 16.56], [-6.12, 10.19, 7.79], [-0.0, 0.01, 7.64], [-0.0, 0.0, 10.59], [-6.12, 10.19, 10.62], [-6.09, 10.16, 13.47], [4.06, 8.15, 13.48], [-4.09, 16.17, 16.22], [-6.14, 10.07, 16.39], [2.04, 6.12, 7.79], [-0.0, 4.08, 7.64], [-0.0, 4.08, 10.59], [2.04, 6.12, 10.62], [2.03, 6.11, 13.49], [-0.01, 4.05, 13.46], [0.05, 3.99, 16.19], [1.95, 6.08, 16.48], [-2.04, 2.04, 7.79], [-0.0, 8.16, 7.64], [-0.0, 8.15, 10.59], [-2.04, 2.04, 10.62], [-2.04, 2.04, 13.39], [0.01, 8.18, 13.46], [-0.05, 8.25, 16.19], [-2.03, 2.04, 17.17], [-2.85, 5.3, 30.73], [-4.68, 6.52, 30.09], [-1.22, 11.0, 29.16], [-4.28, 4.89, 28.3], [-1.22, 11.0, 27.4], [0.21, 11.41, 26.48], [-1.63, 12.63, 25.8], [-4.68, 6.52, 24.0], [-2.85, 5.3, 23.31], [-4.29, 4.89, 22.39], [-2.45, 3.67, 21.51], [-4.29, 4.86, 20.63], [-1.61, 12.59, 19.73], [0.21, 11.29, 19.07], [-3.66, 8.56, 30.73], [-5.5, 9.78, 30.09], [-6.11, 6.11, 29.16], [-5.09, 8.15, 28.3], [-6.11, 6.11, 27.4], [-4.68, 6.52, 26.48], [-6.52, 7.74, 25.8], [-5.5, 9.78, 24.0], [-3.67, 8.56, 23.29], [-5.08, 8.16, 22.35], [-3.26, 6.92, 21.46], [-5.08, 8.15, 20.56], [-6.53, 7.79, 19.73], [-4.73, 6.44, 18.97], [-4.48, 11.82, 30.73], [1.84, 4.89, 30.09], [-6.92, 9.37, 29.16], [-5.91, 11.41, 28.3], [-6.93, 9.37, 27.4], [-5.5, 9.78, 26.48], [0.82, 2.85, 25.8], [1.84, 4.89, 24.0], [-4.48, 11.82, 23.29], [-5.89, 11.42, 22.35], [-4.07, 10.19, 21.44], [-5.9, 11.46, 20.56], [0.79, 2.93, 19.73], [-5.56, 9.82, 18.94], [-0.81, 9.38, 30.73], [-2.65, 10.6, 30.09], [-3.26, 6.93, 29.16], [-2.24, 8.97, 28.3], [-3.26, 6.93, 27.4], [-1.83, 7.34, 26.48], [-3.66, 8.56, 25.8], [-2.65, 10.6, 24.0], [-0.82, 9.36, 23.3], [-2.25, 8.95, 22.35], [-0.41, 7.73, 21.49], [-2.24, 8.92, 20.56], [-3.68, 8.53, 19.6], [-1.81, 7.24, 18.95], [-1.63, 12.64, 30.73], [-3.46, 13.86, 30.09], [-4.07, 10.19, 29.16], [-3.05, 12.23, 28.3], [-4.07, 10.19, 27.4], [-2.65, 10.6, 26.48], [-4.48, 11.82, 25.8], [-3.46, 13.86, 24.0], [-1.63, 12.63, 23.3], [-3.06, 12.22, 22.35], [-1.23, 10.99, 21.49], [-3.06, 12.23, 20.56], [-4.47, 11.85, 19.6], [-2.58, 10.56, 18.94], [-6.52, 7.75, 30.73], [-0.2, 0.82, 30.09], [-4.89, 13.45, 29.16], [-3.87, 15.49, 28.3], [-4.89, 13.45, 27.4], [-3.46, 13.86, 26.48], [2.86, 6.93, 25.8], [-0.2, 0.82, 24.0], [-6.51, 7.75, 23.3], [-3.86, 15.49, 22.39], [-6.11, 6.11, 21.47], [-3.86, 15.52, 20.63], [2.89, 6.97, 19.76], [-3.41, 13.93, 18.97], [0.82, 2.86, 30.73], [-1.02, 4.08, 30.09], [2.45, 8.56, 29.16], [-0.61, 2.45, 28.3], [2.45, 8.56, 27.4], [-0.2, 0.82, 26.48], [-2.03, 2.04, 25.8], [-1.01, 4.08, 24.0], [0.83, 2.86, 23.3], [-0.6, 2.46, 22.41], [-6.91, 9.39, 21.49], [-0.6, 2.48, 20.66], [-2.03, 2.04, 19.86], [-0.2, 0.94, 19.07], [0.0, 6.12, 30.73], [-1.83, 7.34, 30.09], [-2.44, 3.67, 29.16], [-1.42, 5.71, 28.3], [-2.44, 3.67, 27.4], [-1.02, 4.08, 26.48], [-2.85, 5.3, 25.8], [-1.83, 7.34, 24.0], [0.0, 6.11, 23.31], [-1.43, 5.71, 22.39], [0.41, 4.5, 21.49], [-1.43, 5.7, 20.62], [-2.89, 5.25, 19.76], [-1.11, 4.07, 19.02], [2.86, 6.93, 30.73], [1.02, 8.15, 30.09], [0.41, 4.48, 29.16], [1.43, 6.52, 28.3], [0.41, 4.48, 27.4], [1.84, 4.89, 26.48], [0.0, 6.11, 25.8], [1.02, 8.15, 24.0], [2.86, 6.93, 23.31], [1.44, 6.52, 22.39], [-4.88, 13.46, 21.46], [1.44, 6.53, 20.62], [0.0, 6.11, 19.76], [1.81, 4.99, 18.95], [-2.03, 2.04, 30.73], [0.21, 11.41, 30.09], [-0.4, 7.74, 29.16], [0.61, 9.78, 28.3], [-0.4, 7.74, 27.4], [1.02, 8.15, 26.48], [-0.81, 9.37, 25.8], [0.21, 11.41, 24.0], [-2.03, 2.04, 23.33], [0.61, 9.77, 22.41], [2.46, 8.56, 21.51], [0.61, 9.74, 20.66], [-0.78, 9.29, 19.73], [1.12, 8.15, 19.02]], "largest_force_eV_per_A": 0.017}, "notes_on_the_results": {"warnings": ["HoAs has few states at its Fermi level, which its faces, strain or doping can therefore move, and it's calculated without spin–orbit coupling."]}, "run_times": ["structure search with the learned potential PET-MAD and D3 (188 atoms): 224 s on 16 vCPUs (Intel Xeon).", "r²SCAN+rVV10 relaxation of a slab in our DFT code, 3 runs (48 to 188 atoms): 120 to 412 s each on 16 vCPUs (Intel Xeon).", "r²SCAN+rVV10 single point of a slab in our DFT code, 2 runs (140 to 188 atoms): 153 to 1,111 s each on 60 vCPUs (AMD EPYC).", "r²SCAN+rVV10 single point of a slab in our DFT code (48 atoms): 174 s on 16 vCPUs (Intel Xeon)."]}